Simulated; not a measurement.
{"formula": "Ba12SrPd7", "space_group": "R-3", "property": "Bader charges", "method": {"name": "r²SCAN, with Bader's analysis of the density", "program": "our DFT code", "known_error": "In our tests on over 100 crystals, our DFT code's and VASP's mean charges of an element differed by 0.01 e in the median, and by about 0.3 e at most, in perchlorates, where our DFT code's match a calculation with all the electrons."}, "notes": ["Sites are numbered by element in the order of the structure's list, and are given only where an element's atoms differ by 0.05 e or more.", "A Bader charge is not an oxidation state: in a salt it's usually smaller, and in an alloy it also counts how the atoms share the space.", "Our own script averages the atoms' charges, and gives any maximum of the density on a bond between two like atoms of a non-metal or metalloid to those atoms.", "Electrons between the atoms, as in an electride, count as an atom's unless the density has a maximum there."], "structure": {"cell": {"a": 16.459, "c": 11.196}, "sites": [["Ba", "18f", 0.0295, 0.4425, 0.6618], ["Ba", "18f", 0.0484, 0.8792, 0.3259], ["Sr", "3a", 0, 0, 0], ["Pd", "3b", 0, 0, 0.5], ["Pd", "18f", 0.0497, 0.8681, 0.834]], "relaxed_in": "r²SCAN", "starting_structure": "a calculated one from the Alexandria database"}, "values": {"mean_charges_e": {"Ba": 0.81, "Sr": 1.33, "Pd": -1.58}, "charges_of_unlike_sites_e": {"Ba1": 0.74, "Ba2": 0.88}, "mean_basin_volumes_Å3": {"Ba": 46.0, "Sr": 22.0, "Pd": 43.1}}, "ground_state": {"method": "r²SCAN", "program": "our DFT code", "energy_above_hull_meV_per_atom": 28, "magnetic_order": "none"}, "run_times": {"this_property": ["Our DFT code, r²SCAN single point with Bader charges (20 atoms, 5×5×5 k-mesh): 23 s on 16 vCPUs (AMD EPYC)."]}}